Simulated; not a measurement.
{"formula": "MgCd2ZnSe4", "space_group": "I-4", "property": "point defect", "of": {"defect": "Al on Mg's site"}, "method": {"name": "DD-RSH-CAM supercell at one k-point, with the atoms held where r²SCAN+rVV10 left them after a search in PBEsol, and corrected for its size", "program": "VASP 6.6.1, with our DFT code for the band gap and the permittivities, and pydefect 0.10.1 for the correction", "known_error": "Seventeen donors' levels were 0.19 eV from measured ones on average, but the six deeper than 0.1 eV were 0.4 off and the worst 1.7."}, "notes": ["Charges from +1 to −1 were calculated, in a supercell of 48 atoms whose images lie 11.1 Å apart. There, at one mean-value k-point, away from Γ, VASP relaxed nine defect structures with PBEsol, and then, with r²SCAN+rVV10, the best at each charge that the defect held. A relaxation stops, often at its first step in the second functional, once it is predicted to gain under 4 meV more in the first or 8 meV in the second, and that gain is counted. One that runs out of steps may have up to 50 meV left. The size correction (after Kumagai and Oba) uses a static permittivity of 8.8.", "Only the nearest neighbours are listed, so longer bonds may be left out.", "A shallow level's depth isn't the hybrid's own, since the model takes its mass and permittivity from the study in r²SCAN.", "The remaining notes are on the crystal's structure and ground state.", "The gap in r²SCAN+rVV10 is typically 20 to 30% too narrow, by our tests."], "values": {"host_band_gap_eV": 2.85, "stable_charges": [1, 0], "transition_levels": [{"charges": "+1/0", "above_valence_band_eV": 2.82, "below_conduction_band_eV": 0.03, "kind": "shallow donor"}]}, "structure": {"cell": {"a": 5.946, "c": 11.843}, "sites": [["Mg", "2a", 0, 0, 0], ["Cd", "2b", 0, 0, 0.5], ["Cd", "2c", 0, 0.5, 0.25], ["Zn", "2d", 0, 0.5, 0.75], ["Se", "8g", 0.2299, 0.2579, 0.8716]], "relaxed_in": "r²SCAN+rVV10", "starting_structure": "a calculated one from the Open Quantum Materials Database"}, "ground_state": {"method": "r²SCAN+rVV10", "program": "our DFT code", "energy_above_hull_meV_per_atom": 12, "magnetic_order": "none"}, "notes_on_the_results": {"notes": ["VASP then ran DD-RSH-CAM on three of the defect's structures and on the perfect cell, with the atoms held. Those are the states that were stable in r²SCAN or might become so, and the hybrid hasn't tested any other charge. The valence-band top is the perfect cell's highest level, moved by r²SCAN's step from its k-point to the true top, and the gap of 2.9 eV is DD-RSH-CAM's by our DFT code. DD-RSH-CAM's share of exact exchange falls from 100% at short range to 17% at long range, which is the inverse of the crystal's electronic permittivity, and is half way between at 0.4 Å.", "As the Fermi level rises through the gap, the defect's charge goes from +1 to 0. (+1/0) is shallow: no deeper state of its electron was found, and a hydrogen-like model with a calculated band mass of 0.15 free-electron masses binds it by roughly 0.027 eV. No negative state was found to be stable in the gap.", "Counting from the valence-band top, the study from r²SCAN+rVV10's energies, in HSE06's gap of 2.2 eV, has (+1/0) shallow, about 0.027 eV from the conduction-band bottom by a hydrogen-like model.", "At a charge of +1, it has 4 Se at 2.42 Å, where Mg had 4 Se at 2.56 Å.", "In DD-RSH-CAM some of the charge is in a band at a charge of 0, so that state is left out.", "At a charge of −1 the extra electrons spread widely from each of the search's usual starting structures that settled in PBEsol, whose conduction band lies too low. So four distorted starting structures were relaxed again at a k-point where that band lies 0.73 eV higher. The lowest structure that kept those electrons localised was relaxed in r²SCAN+rVV10 at the usual k-point, and kept them there too.", "These further numbers aren't settled. A state at a charge of 0 isn't counted, since some of the charge is in a band. If it is counted, then by DD-RSH-CAM's own states, at +1, 0 and −1, (+1/0) lies 0.46 eV inside the conduction band. The energy of so spread an electron depends on the cell. At its one k-point, the perfect crystal's lowest empty level lies 1.06 eV above the conduction-band bottom, and the electron gains up to 0.29 eV by exchange with itself."]}, "run_times": {"this_property": ["Our DFT code, r²SCAN DFPT permittivity and Born charges with their ground state (8 atoms, 75 k-points, further k-points of its own for the field's response): 2.8 min on 4 vCPUs (Intel Xeon Platinum 8375C).", "Our DFT code, RPA@r²SCAN dielectric matrix at one q-point with its ground state (8 atoms, 4 k-points, 873 empty bands, 150 eV screening cutoff): 25 s on 16 vCPUs (AMD EPYC).", "Our DFT code, DD-RSH-CAM single point (8 atoms, 4×4×4 k-mesh): 55 s on 16 vCPUs (AMD EPYC).", "Our DFT code, r²SCAN single point, 2 runs (8 atoms): 6 s (4×4×4 k-mesh) and 14 s (200 k-points) on 4 vCPUs.", "Our DFT code, r²SCAN single point with band energies, 3 runs (8 atoms): from 11 s (4×4×4 k-mesh, bands at 62 k-points) to 14 s (5×5×5 k-mesh, bands at 4 k-points) on 4 vCPUs, summing to 39 s.", "Our DFT code, HSE06 single point (8 atoms, 4×4×4 k-mesh): 39 s on 16 vCPUs (AMD EPYC).", "Our DFT code, r²SCAN DFPT Γ-point phonons, permittivity and Born charges with their ground state (8 atoms, 75 k-points, further k-points of its own for the field's response): 43 s on 16 vCPUs (AMD EPYC).", "pydefect, finite-size charge corrections, 11 runs: 2 to 3 s each on 4 vCPUs, summing to 23 s.", "Its runs, timed or not, include those on the perfect crystal, and the semilocal search for the defect's structures."]}}